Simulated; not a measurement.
{"formula": "Sr2Au3P", "space_group": "Pmm2", "property": "electric field gradients and quadrupole couplings", "method": {"name": "r²SCAN", "program": "dft", "known_error": "These runs use's own PAW data, which differ from the ground state's."}, "notes": ["The gradients are for atoms at rest. Vzz is the tensor's principal value of largest size. A coupling is the size of eQVzz/h, for the isotope's tabulated quadrupole moment Q (Stone, IAEA, INDC(NDS)-0833, 2021). A site's number counts its element's sites in the structure's order.", "Spin–orbit coupling is left out, which can move the gradients at and beside Au. In our tests it moved some heavy elements' by next to nothing, and Bi's in Bi₂Se₃ by over half."], "caution": "Some of these results are doubtful; see the notes after them.", "structure": {"cell": {"a": 4.231, "b": 4.421, "c": 7.903}, "sites": [["Sr", "1a", 0, 0, 0], ["Sr", "1b", 0, 0.5, 0.4911], ["Au", "1c", 0.5, 0, 0.3049], ["Au", "1c", 0.5, 0, 0.6545], ["Au", "1d", 0.5, 0.5, 0.8586], ["P", "1d", 0.5, 0.5, 0.1731]], "relaxed_in": "r²SCAN", "starting_structure": "a calculated one from the Alexandria database"}, "values": {"sites": {"Sr1": {"Vzz_1e21_V_per_m2": -2.46, "asymmetry": 0.5, "isotope": "87Sr", "quadrupole_coupling_size_MHz": 18.1, "highest_NQR_line_MHz": 2.96}, "Sr2": {"Vzz_1e21_V_per_m2": -3.12, "asymmetry": 0.71, "isotope": "87Sr", "quadrupole_coupling_size_MHz": 23.0, "highest_NQR_line_MHz": 3.67}, "Au1": {"Vzz_1e21_V_per_m2": 45.1, "asymmetry": 0.63, "Vzz_axis": "along a", "isotope": "197Au", "quadrupole_coupling_size_MHz": 596, "highest_NQR_line_MHz": 317}, "Au2": {"Vzz_1e21_V_per_m2": 36.8, "asymmetry": 0.08, "Vzz_axis": "along a", "isotope": "197Au", "quadrupole_coupling_size_MHz": 487, "highest_NQR_line_MHz": 244}, "Au3": {"Vzz_1e21_V_per_m2": 34.0, "asymmetry": 0.95, "Vzz_axis": "along a", "isotope": "197Au", "quadrupole_coupling_size_MHz": 449, "highest_NQR_line_MHz": 256}, "P": {"Vzz_1e21_V_per_m2": -7.93, "asymmetry": 0.19}}}, "ground_state": {"method": "r²SCAN", "program": "dft", "energy_above_hull_meV_per_atom": 54, "magnetic_order": "none"}, "notes_on_the_results": {"notes": ["By Löwdin's projections in the DFT code, Au1's d orbitals hold 9.62 electrons, and dxy + dx²−y² − (dxz + dyz)/2 − dz² is −0.06, with z along the axis of Vzz; Au2's d orbitals hold 9.73 electrons, and dxy + dx²−y² − (dxz + dyz)/2 − dz² is 0.00, with z along the axis of Vzz; Au3's d orbitals hold 9.68 electrons, and dxy + dx²−y² − (dxz + dyz)/2 − dz² is −0.04, with z along the axis of Vzz. These counts move charge from anions to cations, so they compare only between sites with like neighbours, and to about 0.03 electron. A positive imbalance makes Vzz more positive, but uneven p orbitals, which aren't counted, often outweigh it.", "The gradient at Au1, Au2 and Au3 is less sure than the known error says. Those of linear gold(I) were 11 to 38% too small, and those of square-planar gold(III) up to 1.9 mm/s off, most of all where the measured one is near zero.", "At Sr1, Sr2 and P, a coarser mesh of k-points may change the gradient by up to a quarter, or by 0.04 × 10²¹ V/m² where it is small.", "Where the asymmetry is near 1, Vzz's sign and axis say little."]}, "run_times": {"this_property": ["r²SCAN single point with electric field gradients (6 atoms, 2,688 k-points): 4.2 min on 4 vCPUs (Intel Xeon).", "r²SCAN single point with electric field gradients on a coarser k-mesh as a check (6 atoms, 1,320 k-points): 1.8 min on 4 vCPUs (Intel Xeon).", "r²SCAN single point (6 atoms, 630 k-points): 45 s on 4 vCPUs (Intel Xeon).", "Together these used 27 vCPU-minutes."]}}